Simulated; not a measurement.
{"formula": "CsTl(SH)2", "space_group": "I4/m", "property": "electric field gradients and quadrupole couplings", "method": {"name": "r²SCAN+rVV10", "program": "dft", "known_error": "In our tests on 74 crystals, 83 quadrupole couplings of various elements lay typically 10% from the measured ones, and within 25% four times in five, though small ones can be far off."}, "notes": ["The gradients are for atoms at rest. Vzz is the tensor's principal value of largest size. A coupling is the size of eQVzz/h, for the isotope's tabulated quadrupole moment Q (Stone, IAEA, INDC(NDS)-0833, 2021).", "Spin–orbit coupling is left out, which can move the gradients at and beside Tl. In our tests it moved some heavy elements' by next to nothing, and Bi's in Bi₂Se₃ by over half.", "We haven't compared a gradient at Tl with measurement, so the known error doesn't cover it.", "Our tests had no ²H.", "The remaining notes are on the crystal's structure and ground state.", "The gap in r²SCAN+rVV10 is typically 20 to 30% too narrow, by our tests.", "With spin–orbit coupling a gap in r²SCAN+rVV10 is usually too narrow, so it needn't be nearer the real one than the gap without."], "structure": {"cell": {"a": 7.736, "c": 9.365}, "sites": [["Cs", "4d", 0, 0.5, 0.25], ["Tl", "4e", 0, 0, 0.1958], ["H", "8h", 0.2402, 0.3963, 0], ["S", "8h", 0.2212, 0.7528, 0]], "relaxed_in": "r²SCAN+rVV10", "starting_structure": "a calculated one, made by putting other elements into a structure from the Materials Project or the Crystallography Open Database and relaxing it with the learned potential PET-OMat"}, "values": {"sites": {"Cs": {"Vzz_1e21_V_per_m2": -3.59, "asymmetry": 0.0, "isotope": "133Cs", "quadrupole_coupling_size_MHz": 0.298, "highest_NQR_line_MHz": 0.064}, "Tl": {"Vzz_1e21_V_per_m2": -2.06, "asymmetry": 0.0}, "H": {"Vzz_1e21_V_per_m2": 2.05, "asymmetry": 0.01, "isotope": "2H", "quadrupole_coupling_size_MHz": 0.142, "highest_NQR_line_MHz": 0.107}, "S": {"Vzz_1e21_V_per_m2": 16.3, "asymmetry": 0.02, "Vzz_axis": "at right angles to c (towards a neighbouring H)", "isotope": "33S", "quadrupole_coupling_size_MHz": 27.3, "highest_NQR_line_MHz": 13.7}}}, "ground_state": {"method": "r²SCAN+rVV10", "program": "dft", "energy_above_hull_meV_per_atom": 14, "magnetic_order": "none"}, "notes_on_the_results": {"notes": ["Among the atoms of S, Vzz lies along 2 different directions.", "By Löwdin's projections, S's p orbital along the axis of Vzz holds 1.19 electrons, and the two across it 1.70 each on average. These counts move charge from anions to cations, so they compare only between sites with like neighbours, and to about 0.03 electron. In our tests such counts followed large changes of a gradient, but not always those of about 10%."]}, "run_times": {"this_property": ["r²SCAN+rVV10 single point with electric field gradients (12 atoms, 5×5×5 k-mesh): 16 s on 4 vCPUs (Intel Xeon).", "r²SCAN+rVV10 single point (12 atoms, 5×5×5 k-mesh): 21 s on 4 vCPUs (Intel Xeon).", "Together these used 2.5 vCPU-minutes."]}}